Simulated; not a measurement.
{"material": "amorphous Sn₇₀Mg₃₀ oxide", "family": "amorphous oxide semiconductors", "design": {"base": "Sn", "second": "Mg", "second_percent": 30, "third": null, "third_percent": 0, "fourth": null, "fourth_percent": 0}, "nominal_atomic_percent": {"Mg": 11.11, "O": 62.96, "Sn": 25.93}, "method": "The learned potential PET-MAD-S 1.6 cooled 6 melts of about 100 atoms (starting temperature 3300 to 3800 K) at 72 to 84 K/ps, with its pressure corrected to DFT's, to 45% of their starting temperature, and then to 300 K in a few ps. r²SCAN+rVV10 then relaxed each glass's atoms and volume at 0 K. Springs kept the hot anions from pairing. So fast a quench leaves more disorder than a real glass has, and the composition may really crystallise or unmix. VASP then calculated the cells in r²SCAN+rVV10 at one k-point, without spin. A cell counts as relaxed if no force is over 0.15 eV/Å. A learned potential proposes how the ions follow a strain or a field, and directions in which it slides are pinned. That can leave one cell's modulus a fifth too high. The moduli are Voigt's averages, an upper bound. Neighbours are counted within 1.32 times the cation's usual distance to its three nearest anions, and their means are over the cations. The mean bond length averages each kind of bond's median. The formation energy is from the elements' crystals and molecules, whose runs had their own cutoff and k-meshes, with no correction. The electrons' responses are plain r²SCAN's. ε∞ is from our DFT code, by perturbation theory on a 3×3×3 mesh, with the cells as VASP had relaxed them. The ions' part of κ is VASP's, with Born charges from a finite field at one k-point. The spectrum is VASP's, of independent electrons on a 3×3×3 mesh, with the empty bands raised by HSE06's shift. Tauc's line is fitted where α is 30,000 to 200,000 per cm, and no gap is given where it ends well below the cells' lowest transitions. The index is at 633 nm, from our DFT code's ε∞, with that spectrum's dispersion.", "check_against_measurements": {"summary": "Against measurements on dense films and bulk glasses of oxides and oxynitrides, this method's mean error, and its root-mean-square error in a change, were: density 1% low and 5% (45 cases); Young's modulus 18% low and 21% (29 cases); index 1% high and 3% (34 cases); dielectric constant κ 3% low and 37% (76 cases); Tauc gap 13% low and 23% (31 cases, and 1 with no value). Over amorphous materials of all sorts, they were 1% high and 2% for 50 bond lengths, and 1% high and 13% for 53 coordination numbers. No formation energy or thermal conductivity was compared. Those cases had ε∞ from VASP's finite field at one k-point, so the index and κ with our DFT code's ε∞ haven't been compared with measurements.", "properties": {"density": {"bar": "met", "least_change_taken_as_resolved": "12%"}, "Young's modulus": {"bar": "missed, with an error in a change of 21% (23% among films), against a bar of 11% and 64% for predicting no change", "least_change_taken_as_resolved": "26%"}, "refractive index": {"bar": "missed, with an error in a change of 4.1% among films, against a bar of 3.5% and 19% for predicting no change", "least_change_taken_as_resolved": "7%"}, "dielectric constant κ": {"bar": "missed, with an error in a change of 37% (45% among films), against a bar of 15% and 90% for predicting no change", "least_change_taken_as_resolved": "57%"}, "mean bond length": {"bar": "missed, with an error in a change of 2.7% among films, against a bar of 2% and 22% for predicting no change", "least_change_taken_as_resolved": "4%"}, "mean coordination number": {"bar": "missed, with an error in a change of 13% (15% among films), against a bar of 10% and 69% for predicting no change", "least_change_taken_as_resolved": "17%"}}}, "density_g_per_cm3": {"mean": 5.84, "standard_error": 0.027, "cells": 6}, "youngs_modulus_gpa": {"mean": 131.439, "standard_error": 5.146, "cells": 6}, "refractive_index": {"mean": 2.037, "standard_error": 0.009, "cells": 4}, "static_dielectric_constant": {"mean": 13.724, "standard_error": 0.415, "cells": 4}, "mean_coordination": {"mean": 5.659, "standard_error": 0.042, "cells": 6}, "mean_bond_length_angstrom": {"mean": 2.063, "standard_error": 0.004, "cells": 6}, "formation_energy_ev_per_atom": {"mean": -2.022, "standard_error": 0.004, "cells": 6}, "reuss_lower_bound_on_youngs_modulus_gpa": 118.603, "neighbours": {"Mg": {"O": {"number": 5.358, "median_distance_angstrom": 2.06}}, "O": {"Mg": {"number": 0.947, "median_distance_angstrom": 2.06}, "Sn": {"number": 2.383, "median_distance_angstrom": 2.065}}, "Sn": {"O": {"number": 5.788, "median_distance_angstrom": 2.065}}}, "notes_on_the_results": {"remarks": ["HSE06's highest filled and lowest empty levels at Γ, which may be a defect's, lie 2.55, 2.68, 2.43, 2.72 eV apart in the cells. It puts the six levels on each side of the gap 1.13 eV further apart, on average, than r²SCAN does.", "No Tauc gap is given, since the fitted line ends below the cells' lowest transitions.", "The cells' own indices are 2.053, 2.025, 2.018, 2.050, and those cells' mean density is 5.865 g/cm³."]}, "run_times": ["r²SCAN response to a field in our DFT code, 4 runs (100 atoms): 26 to 29 s each on one H100."]}